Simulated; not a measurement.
{"formula": "HfFeSi", "space_group": "Pnma", "property": "magnetic ordering temperature, exchange couplings and magnons", "method": {"name": "r²SCAN linear response, with a classical Monte Carlo", "program": "The DFT code and UppASD 6.0.2"}, "notes": ["These values belong to the calculated collinear order, which may well not be the real one, and another order would have others.", "The spins are turned slightly, with all the electrons free to relax, and the energy is mapped on E = −Σ J e·e over pairs of unit vectors, so a positive J favours parallel spins.", "The Curie–Weiss temperature is much rougher than an ordering temperature, and can have the wrong sign where couplings compete.", "A coupling's neighbours are the number of such pairs that an atom of its first site has, on average.", "The values leave out spin–orbit coupling.", "The remaining notes are on the crystal's structure and ground state.", "r²SCAN can give a metal moments that are too large, or that the real one lacks, and can choose the wrong order."], "values": {"curie_temperature_K": 665, "mean_field_temperature_K": 898, "curie_weiss_temperature_K": 898, "model_keeps_the_order": true, "magnon_bandwidth_meV": 366, "spin_wave_stiffness_meV_Å2": 702, "exchange_stiffness_pJ_per_m": 13, "mean_spins_with_what_they_induce_μB": {"Fe": 2.0}, "chief_couplings": [{"pair": "Fe–Fe", "distance_Å": 2.65, "neighbours": 2, "J_meV": 55.0}, {"pair": "Fe–Fe", "distance_Å": 3.62, "neighbours": 2, "J_meV": 20.8}, {"pair": "Fe–Fe", "distance_Å": 4.35, "neighbours": 2, "J_meV": -6.2}, {"pair": "Fe–Fe", "distance_Å": 4.47, "neighbours": 4, "J_meV": 9.3}, {"pair": "Fe–Fe", "distance_Å": 5.22, "neighbours": 2, "J_meV": 8.6}, {"pair": "Fe–Fe", "distance_Å": 5.66, "neighbours": 4, "J_meV": 1.7}, {"pair": "Fe–Fe", "distance_Å": 5.76, "neighbours": 2, "J_meV": 2.8}]}, "structure": {"cell": {"a": 6.523, "b": 3.618, "c": 7.575}, "sites": [["Hf", "4c", -0.0339, 0.25, 0.1757], ["Fe", "4c", 0.3687, 0.25, 0.9398], ["Si", "4c", 0.236, 0.25, 0.6265]], "relaxed_in": "r²SCAN", "starting_structure": "a calculated one from the Materials Project"}, "ground_state": {"method": "r²SCAN", "program": "dft", "energy_above_hull_meV_per_atom": 0, "magnetic_order": "ferromagnetic"}, "notes_on_the_results": {"notes": ["In this calculation it is a metal. The moment on Hf (0.14 μB) counts as induced, and not as a spin. Induced moments are by Hirshfeld's partitioning.", "All of one atom's couplings add up to: Fe +232 meV. The model fades them out between 12 and 24 Å, and each sum is of the faded ones, though the chief couplings are given whole.", "In the model this order is stable against every small turn, so no spiral, canting or other order lies lower.", "The magnons are from linear spin-wave theory without anisotropy. Their stiffness is the geometric mean of three principal values that run from 510 to 940 meV Å². The higher magnons would be broadened by the electrons' spin flips.", "The response is on a k-mesh of 500 points, with a smearing of 0.1 eV.", "A metal's distant couplings converge slowly. In our test on 142 metals of up to 16 atoms, by the force theorem, a k-mesh 1.5 times as fine, with the couplings faded out by 36 Å, changed the mean-field temperature by a median 1%. It changed those stiffnesses and magnon speeds that we would give as values by a median 3%, and one in ten by over 14%, and it reversed the order's stability against small turns in 9 of the metals."]}, "run_times": {"this_property": ["r²SCAN single point (12 atoms, 84 k-points, spin-polarised, light settings): 10 s on 4 vCPUs (AMD EPYC).", "r²SCAN single point with exchange couplings (12 atoms, 500 k-points, spin-polarised): 21 min on 8 vCPUs (Intel Xeon).", "UppASD, classical Heisenberg Monte Carlo temperature scan with the model's ground state and spin waves (4 spins and 2,588 couplings per cell, supercells of some thousands of spins): 5.7 min on 4 vCPUs (AMD EPYC).", "Together these used 3.2 vCPU-hours."]}}